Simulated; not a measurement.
{"material": "amorphous Si₈₅B₁₅ oxynitride with 50% N", "nominal_atomic_percent": {"B": 5.91, "N": 30.31, "O": 30.31, "Si": 33.46}, "how_its_cells_were_made": "The learned potential PET-MAD-S 1.6 cooled 6 melts of about 100 atoms (starting temperature 3900 to 4400 K) at 110 to 120 K/ps, with its pressure corrected to DFT's, to 45% of their starting temperature, and then to 300 K in a few ps. VASP, in r²SCAN+rVV10 without spin, then relaxed each glass's atoms and volume at 0 K. Springs kept the hot anions from pairing. So fast a quench leaves more disorder than a real glass has, and the composition may really crystallise or unmix.", "caution": "Some of these results are doubtful; see the notes after them.", "cells": 6, "density": {"method": "The volume that VASP's r²SCAN+rVV10 gave after the learned potential's quench.", "known_error": "It was 4% from the measured density (root mean square) in 45 oxide glasses and dense films.", "g_per_cm3": 2.65}, "thermal_conductivity": {"method": "Calculated by the harmonic theory of Allen and Feldman, in r²SCAN+rVV10 without spin, by our plane-wave PAW DFT code. That relaxed each cell's atoms again at its volume, to 0.003 eV/Å, and found its force constants by perturbation theory, at 500 eV and Γ. They were interpolated to 4×4×4 wavevectors, with the long-ranged forces of the Born charges. A mode's diffusivity sums its couplings to the others by the heat flux, and we gave that sum's delta function a Gaussian's standard deviation of 1.8 to 1.9 meV, which is four spacings of the lower half of the modes. The modes have Bose–Einstein statistics, and the structure is frozen at every temperature. Anharmonicity, the long free paths of sound waves, any electrons' heat and a film's interfaces are left out.", "known_error": "It usually reads low, and it failed its check on films. For about 55 bulk oxide glasses at room temperature, it gave a median 0.8 of the measured value, and 0.65 to 1.1 for eight in ten. About a quarter of those were measured as diffusivities, which we multiplied by our own heat capacities. For 19 oxide and nitride films the median was 0.8 too, but that range was 0.5 to 1.6, and it predicted the changes between one laboratory's films no better than assuming none. In–Zn and In–Ga–Zn oxides read 0.45 to 0.75, and no oxide of Hf or Zr could be checked. Other temperatures are nearly unchecked, and the cold values can be much lower still, as Si₃N₄'s was at 100 K.", "numerical_tests": "In tests on three to fourteen oxide cells each, other k-points, a higher cutoff or HSE06 moved the value at 300 K by under 2%. Twice the atoms moved Al₂O₃'s by 2%, and SiO₂'s by −1 ± 8%. VASP's force constants, with our own sum, agreed within 3% in two cells.", "cautions": ["Some of these results are doubtful; see the notes after them."], "at_300_k_w_per_m_k": 1.1, "its_standard_error_over_the_cells": 0.02, "by_cell_at_300_k_w_per_m_k": {"1": 1.17, "2": 1.15, "3": 1.07, "4": 1.07, "5": 1.02, "6": 1.13}, "thermal_diffusivity_at_300_k_mm2_per_s": 0.579, "by_temperature_w_per_m_k": {"100 K": 0.443, "150 K": 0.683, "200 K": 0.863, "250 K": 0.999, "300 K": 1.1, "400 K": 1.25, "500 K": 1.34, "600 K": 1.39}, "notes_on_the_results": {"cautions": ["In cell 2, some interpolated modes away from Γ are imaginary, and are left out.", "In cells 2 and 6, halving or doubling the Gaussian changes the value at 100 K by 13 to 17%."]}}, "minimum_thermal_conductivity": {"method": "Cahill and Pohl's formula, for comparison, with the speeds of sound from Voigt's averages of VASP's r²SCAN+rVV10 elastic constants. For those a learned potential proposed how the ions follow a strain.", "known_error": "For about 75 oxides and nitrides, the value at 300 K was a median 1.0 times the measured one, and 0.7 to 1.6 for eight in ten. Such cells' Young's moduli average about a fifth under the measured ones, so the speeds are probably a tenth low.", "longitudinal_and_transverse_speeds_km_per_s": [8.37, 4.8], "at_300_k_w_per_m_k": 1.4, "at_high_temperature_w_per_m_k": 1.9}, "thermodynamics": {"method": "Our harmonic sums over the same r²SCAN+rVV10 modes of our DFT code, at constant volume.", "known_error": "They weren't checked against measurements. They leave out anharmonicity, expansion, the glass transition and the configurational entropy.", "heat_capacity_j_per_g_k": {"100 K": 0.202, "150 K": 0.354, "200 K": 0.493, "250 K": 0.615, "300 K": 0.72, "400 K": 0.881, "500 K": 0.991, "600 K": 1.07}, "vibrational_entropy_at_300_k_j_per_k_and_mole_of_atoms": 11.2, "zero_point_energy_mev_per_atom": 113.0}, "vibrations": {"method": "Our sums over the same harmonic r²SCAN+rVV10 modes and Allen–Feldman diffusivities of our DFT code, with the cells pooled. A participation ratio is 1 where all atoms share a mode's energy equally.", "known_error": "They weren't checked against measurements. In four cells of various glasses, VASP's wavenumbers agreed within about 5 cm⁻¹ (root mean square). So small a cell describes the lowest band poorly, and overstates a localised mode's participation ratio.", "columns": ["per cent of the modes", "their mean diffusivity in mm²/s", "per cent of the conductivity at 300 K", "their mean participation ratio at Γ", "per cent of the infrared intensity at Γ, by the Born charges of every cell"], "by_wavenumber_per_cm": {"0 to 100": [2.1, 1.468, 9.6, 0.31, 0.0], "100 to 200": [9.1, 0.838, 22.7, 0.45, 0.3], "200 to 300": [11.3, 0.707, 22.2, 0.46, 0.9], "300 to 400": [12.6, 0.603, 18.8, 0.48, 3.2], "400 to 500": [11.3, 0.467, 11.4, 0.46, 5.8], "500 to 600": [7.1, 0.393, 5.1, 0.42, 4.3], "600 to 700": [7.6, 0.332, 3.7, 0.33, 4.6], "700 to 800": [8.3, 0.262, 2.6, 0.32, 8.5], "800 to 900": [7.8, 0.202, 1.4, 0.26, 16.8], "900 to 1000": [7.2, 0.202, 1.0, 0.2, 19.7], "1000 to 1100": [6.6, 0.228, 0.8, 0.18, 16.7], "1100 to 1200": [4.8, 0.261, 0.5, 0.15, 8.2], "1200 to 1300": [2.3, 0.181, 0.1, 0.08, 4.0], "1300 to 1400": [1.0, 0.068, 0.0, 0.04, 2.8], "1400 to 1500": [0.7, 0.087, 0.0, 0.03, 2.4], "1500 to 1600": [0.2, 0.056, 0.0, 0.02, 0.5], "1800 to 1900": [0.1, 0.017, 0.0, 0.02, 0.6], "1900 to 2000": [0.1, 0.109, 0.0, 0.02, 0.7]}}, "dielectric_response": {"method": "Perturbation theory in r²SCAN+rVV10 by our DFT code, on a shifted 2×2×2 mesh, with the ions' part from the harmonic modes at Γ. One soft mode can dominate that part in a cell, so these are medians over every cell.", "known_error": "These weren't themselves checked against measurements. In 356 oxide cells both constants were a median 2% above those of a method in VASP, whose static constant erred by about 25% against measured oxides. That one was 1.6 to 1.8 times too high for five of nine films with much La or Zr, and only 0.4 to 0.6 of the four highest measured constants, those of Nb₂O₅, SrTa₂O₆, LaLuO₃ and a bismuth borate.", "electronic_dielectric_constant": 3.09, "static_dielectric_constant": 5.95, "mean_born_charges_e": {"B": 2.06, "N": -2.17, "O": -1.83, "Si": 3.25}}, "notes_on_the_results": {"caution": ["In these cells, as last relaxed in r²SCAN+rVV10 by our DFT code, boron has only two neighbours within 2 Å at 3 of 35 sites. The learned potential's fast quench often leaves such atoms, which a real glass needn't have. In r²SCAN+rVV10, cells with them typically have a harmonic mode at 1,800 to 2,100 cm⁻¹, which cells without them lack."]}, "run_times": ["r²SCAN+rVV10 relaxation, perturbation theory with a field and Allen–Feldman sums in our DFT code, 6 runs (99 to 102 atoms): 321 to 406 s each on 16 vCPUs (AMD EPYC)."]}